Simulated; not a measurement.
{"conductor": "Au (fcc)", "space_group": "Fm-3m (225)", "shape": "a free-standing (111) film", "atoms_in_the_bare_cut's_repeat": "Au3", "cover_on_the_upper_face": "F", "nominal_thickness_nm_at_r²SCAN's_lattice": 0.71, "series": ["The (111) films of Au (fcc), with F on the upper face", "Covers on the 0.71 nm (111) film of Au (fcc)"], "about": "The ballistic conductance counts the channels that are open along the current, with the atoms at rest. It's the most that this perfect periodic structure could pass, with ideal contacts, and isn't a resistivity: a real line conducts far less once it's longer than a mean free path, and roughness can scatter its surface's states most.", "method": "Plane-wave PAW DFT in VASP, in r²SCAN, PBEsol, RPBE and PBEsol+SOC, at 450 eV, with the datasets F and Au, about 13 Å of vacuum and no dipole correction. The structure is r²SCAN's, and in PBEsol and RPBE it's scaled evenly to that method's own bulk volume, without being relaxed again. PBEsol+SOC adds spin–orbit coupling to PBEsol's converged potential, without further self-consistency. The self-consistent run, which gives the work function, has a Gaussian smearing of 0.06 eV, and k-points that span 96 Å or more. In its fixed potential we took the bands and their slopes at 858 k-points in r²SCAN, on a mesh that is 2 times as fine near the Fermi level. Our own script then continued each level linearly across its cell of that mesh, found the chemical potential at 300 K, and averaged the number of open channels over the electrons' energies. The bulk's values are calculated likewise, along the same direction. The nominal thickness is that of a layer that holds the conductor's atoms at the bulk's mean volume for an atom. The adsorption energy is over the bare film and half of a molecule of F2, at 0 K and with no zero-point energy, so a negative one binds. 1 fΩ m² is 10⁻¹⁵ Ω m², and one quantum is 77.5 µS.", "structure_found_by": "It's a flat cut through the crystal. It keeps r²SCAN's bulk lattice along its plane, in the shortest repeat. PBEsol relaxed all its atoms, both as cut and from a shaken start with no symmetry. The shaken one ended no lower, to within 4 meV, so r²SCAN then relaxed the other. Longer repeats and other packings weren't searched, so it needn't be the lowest form, and a real film might reconstruct or break up. One F atom in each 2 of those repeats was then set on the upper face at 6 places in turn, and the whole film was shaken and relaxed in PBEsol. Those ended up to 0.33 eV apart, and r²SCAN relaxed the lowest, in any symmetry that it nearly had and that cost it no energy. Other coverages, other orders and starts beneath the face weren't tried. The cover has one atom in every 2 repeats of the bare film, or 6.8 per nm². It's perfectly ordered, so it changes the bands but scatters nothing. Its atoms lie 2.9 Å apart, in rows that are 5.1 Å apart and run at 60° to [10-1] and 30° to [1-21]. r²SCAN's relaxation has 0.1 eV of smearing, and k-points that span 40 Å or more. With those it also tried a start with parallel moments and one with mixed signs. No moment of 0.1 μB stayed that lowers the cell by 3 meV, so the final runs start with no spin.", "tests": "Our sums gave free electrons' exact conductance within 1% in one, two and three dimensions, but they can miscount at a node or a small gap, usually upwards, unless the mesh there is very fine. Several metals' bulk conductances are within about 1% of those that a second code, our DFT code, gave by another method, and CoSi's and CuAl2's within 3%. A finer mesh moved most tested bulks' by at most about 1%. In seven films, of Cu, Ru, Mo, NiAl, MoP, CoSi and NbAs, a cutoff of 600 eV, 5 Å more vacuum, denser k-points or a finer mesh for the bands moved r²SCAN's conductance by at most 1.1%, its excess energy by 0.4% and its work function by 0.03 eV (0.7%). ", "lab_check": "The conductance hasn't been checked against measurements. The work functions missed our check, on 24 clean faces of ten elements, in films of 1.5 nm or more, against Derry, Kern and Worth's recommended values (as arXiv:1902.07811 quotes them). On average r²SCAN's were 0.28 eV (5.9%) off, PBEsol's 0.20 eV (4.2%) and RPBE's 0.41 eV (8.7%), mostly too low, where our mark was 5%. Their changes between faces were 38 to 43% off, against a mark of 35%, though about 89% had the right sign.", "results": {"r²SCAN": {"ballistic_conductance_along": {"[10-1]": {"in_quanta_of_2e2_over_h_per_nm_of_width": 5.53, "per_area_of_the_cross_section_per_fOhm_m2": 0.6, "the_bulk's_per_fOhm_m2": 0.902, "over_the_bulk's": 0.665, "over_the_bare_film's": 0.62, "quanta_with_the_chemical_potential_shifted_by_eV": {"-0.2": 5.32, "-0.1": 5.45, "+0.1": 5.61, "+0.2": 5.68}, "conductivity_over_the_bulk's_if_all_states_had_one_lifetime": 0.478}, "[1-21]": {"in_quanta_of_2e2_over_h_per_nm_of_width": 6.68, "per_area_of_the_cross_section_per_fOhm_m2": 0.724, "the_bulk's_per_fOhm_m2": 0.865, "over_the_bulk's": 0.836, "over_the_bare_film's": 0.805, "quanta_with_the_chemical_potential_shifted_by_eV": {"-0.2": 6.53, "-0.1": 6.63, "+0.1": 6.72, "+0.2": 6.75}, "conductivity_over_the_bulk's_if_all_states_had_one_lifetime": 0.705}}, "density_of_states_at_the_chemical_potential_per_eV_and_atom_of_the_conductor": 0.27, "the_bulk's_density_of_states": 0.27, "mean_of_the_two_faces'_work_functions_eV": 6.28, "adsorption_energy_eV_per_atom": -1.79}, "PBEsol": {"lengths_scaled_by": 0.9891, "ballistic_conductance_along": {"[10-1]": {"in_quanta_of_2e2_over_h_per_nm_of_width": 5.61, "per_area_of_the_cross_section_per_fOhm_m2": 0.615, "the_bulk's_per_fOhm_m2": 0.918, "over_the_bulk's": 0.669, "over_the_bare_film's": 0.616, "quanta_with_the_chemical_potential_shifted_by_eV": {"-0.2": 5.28, "-0.1": 5.5, "+0.1": 5.71, "+0.2": 5.8}, "conductivity_over_the_bulk's_if_all_states_had_one_lifetime": 0.471}, "[1-21]": {"in_quanta_of_2e2_over_h_per_nm_of_width": 6.77, "per_area_of_the_cross_section_per_fOhm_m2": 0.741, "the_bulk's_per_fOhm_m2": 0.883, "over_the_bulk's": 0.839, "over_the_bare_film's": 0.807, "quanta_with_the_chemical_potential_shifted_by_eV": {"-0.2": 6.59, "-0.1": 6.72, "+0.1": 6.8, "+0.2": 6.84}, "conductivity_over_the_bulk's_if_all_states_had_one_lifetime": 0.692}}, "density_of_states_at_the_chemical_potential_per_eV_and_atom_of_the_conductor": 0.292, "the_bulk's_density_of_states": 0.284, "mean_of_the_two_faces'_work_functions_eV": 6.22, "adsorption_energy_eV_per_atom": -1.61}, "RPBE": {"lengths_scaled_by": 1.0173, "ballistic_conductance_along": {"[10-1]": {"in_quanta_of_2e2_over_h_per_nm_of_width": 5.46, "per_area_of_the_cross_section_per_fOhm_m2": 0.582, "the_bulk's_per_fOhm_m2": 0.873, "over_the_bulk's": 0.667, "over_the_bare_film's": 0.625, "quanta_with_the_chemical_potential_shifted_by_eV": {"-0.2": 5.23, "-0.1": 5.37, "+0.1": 5.53, "+0.2": 5.59}, "conductivity_over_the_bulk's_if_all_states_had_one_lifetime": 0.476}, "[1-21]": {"in_quanta_of_2e2_over_h_per_nm_of_width": 6.57, "per_area_of_the_cross_section_per_fOhm_m2": 0.7, "the_bulk's_per_fOhm_m2": 0.836, "over_the_bulk's": 0.837, "over_the_bare_film's": 0.806, "quanta_with_the_chemical_potential_shifted_by_eV": {"-0.2": 6.39, "-0.1": 6.51, "+0.1": 6.61, "+0.2": 6.64}, "conductivity_over_the_bulk's_if_all_states_had_one_lifetime": 0.7}}, "density_of_states_at_the_chemical_potential_per_eV_and_atom_of_the_conductor": 0.3, "the_bulk's_density_of_states": 0.295, "mean_of_the_two_faces'_work_functions_eV": 6.09, "adsorption_energy_eV_per_atom": -1.41}, "PBEsol+SOC": {"lengths_scaled_by": 0.9891, "ballistic_conductance_along": {"[10-1]": {"in_quanta_of_2e2_over_h_per_nm_of_width": 5.59, "per_area_of_the_cross_section_per_fOhm_m2": 0.613, "the_bulk's_per_fOhm_m2": 0.917, "over_the_bulk's": 0.669, "over_the_bare_film's": 0.612, "quanta_with_the_chemical_potential_shifted_by_eV": {"-0.2": 5.29, "-0.1": 5.46, "+0.1": 5.7, "+0.2": 5.79}, "conductivity_over_the_bulk's_if_all_states_had_one_lifetime": 0.463}, "[1-21]": {"in_quanta_of_2e2_over_h_per_nm_of_width": 6.77, "per_area_of_the_cross_section_per_fOhm_m2": 0.742, "the_bulk's_per_fOhm_m2": 0.884, "over_the_bulk's": 0.84, "over_the_bare_film's": 0.807, "quanta_with_the_chemical_potential_shifted_by_eV": {"-0.2": 6.65, "-0.1": 6.73, "+0.1": 6.81, "+0.2": 6.84}, "conductivity_over_the_bulk's_if_all_states_had_one_lifetime": 0.684}}, "density_of_states_at_the_chemical_potential_per_eV_and_atom_of_the_conductor": 0.312, "the_bulk's_density_of_states": 0.3}}, "agreement_on_the_conductance_per_area": {"[10-1]": {"range_across_methods_as_percent_of_their_mean": 5, "it_is": "below the bulk's in every method"}, "[1-21]": {"range_across_methods_as_percent_of_their_mean": 6, "it_is": "below the bulk's in every method"}}, "inside_the_film": {"about": "In r²SCAN. The shares of the conductance along [10-1] weigh each state by its projections on the atoms' spheres, which favour d orbitals.", "layers": 3, "spacings_of_the_top_layers_in_the_bulk_and_here_A": [[2.383, 2.341], [2.383, 2.397]], "the_cover": {"atoms_per_nm2": 6.8, "height_over_the_conductor's_highest_atom_A": 1.56, "bonds_within_1.25_times_its_shortest_A": {"Au": [2.21, 2.22]}, "percent_of_the_conductance": 6.0}, "percent_of_the_conductance_by_layer_from_the_top": [["Au2", 28.0], ["Au2", 31.6], ["Au2", 34.4]]}, "structure_in_r²SCAN": {"repeat_A": [[4.3776, 2.5274, 0.0], [-1.4592, 2.5274, 0.0]], "currents'_directions": {"[10-1]": [1.0, 0.0, 0.0], "[1-21]": [0.0, -1.0, 0.0]}, "atoms_A": [["Au", 2.784, 1.516, 7.517], ["Au", 1.353, 0.677, 9.917], ["Au", -0.045, 0.069, 12.216], ["Au", 4.254, 4.024, 7.499], ["Au", 2.784, 3.24, 9.893], ["Au", 1.265, 2.605, 12.275], ["F", 2.838, 2.452, 13.832]]}, "run_times": ["r²SCAN relaxation of a bulk crystal, in VASP, 2 runs (1 atoms): 11 to 29 s each on 16 vCPUs (AMD EPYC, Intel Xeon).", "r²SCAN bands of a bulk crystal, in VASP (1 atoms): 140 s on 16 vCPUs (AMD EPYC).", "PBEsol relaxation of a bulk crystal, in VASP, 2 runs (1 atoms): 5 to 12 s each on 16 vCPUs (AMD EPYC).", "PBEsol bands of a bulk crystal, in VASP (1 atoms): 50 s on 16 vCPUs (AMD EPYC).", "RPBE relaxation of a bulk crystal, in VASP, 2 runs (1 atoms): 8 to 11 s each on 16 vCPUs (AMD EPYC).", "RPBE bands of a bulk crystal, in VASP (1 atoms): 76 s on 16 vCPUs (Intel Xeon).", "PBEsol bands with spin–orbit coupling of a bulk crystal, in VASP (1 atoms): 169 s on 16 vCPUs (Intel Xeon).", "PBEsol relaxation of a film, in VASP, 9 runs (3 to 7 atoms): 23 to 1,286 s each on 16 vCPUs (AMD EPYC, Intel Xeon).", "r²SCAN relaxation of a film, in VASP, 2 runs (3 to 7 atoms): 98 to 908 s each on 16 vCPUs (AMD EPYC).", "r²SCAN single point of a film, in VASP, 5 runs (3 to 7 atoms): 82 to 391 s each on 16 vCPUs (AMD EPYC, Intel Xeon).", "r²SCAN bands of a film, in VASP, 2 runs (3 to 7 atoms): 349 to 4,420 s each on 16 vCPUs (AMD EPYC, Intel Xeon).", "r²SCAN single point of a bulk crystal, in VASP (1 atoms): 215 s on 16 vCPUs (AMD EPYC).", "PBEsol bands of a film, in VASP, 2 runs (3 to 7 atoms): 210 to 2,335 s each on 16 vCPUs (AMD EPYC, Intel Xeon).", "PBEsol single point of a bulk crystal, in VASP (1 atoms): 62 s on 16 vCPUs (AMD EPYC).", "RPBE bands of a film, in VASP, 2 runs (3 to 7 atoms): 126 to 1,963 s each on 16 vCPUs (Intel Xeon).", "RPBE single point of a bulk crystal, in VASP (1 atoms): 89 s on 16 vCPUs (AMD EPYC).", "PBEsol bands with spin–orbit coupling of a film, in VASP, 2 runs (3 to 7 atoms): 511 to 7,662 s each on 16 vCPUs (Intel Xeon).", "r²SCAN relaxation of a molecule, in VASP, 2 runs (2 atoms): 22 to 31 s each on 16 vCPUs (AMD EPYC).", "r²SCAN single point of a molecule, in VASP (2 atoms): 42 s on 16 vCPUs (AMD EPYC).", "PBEsol single point of a film, in VASP (3 atoms): 80 s on 16 vCPUs (AMD EPYC).", "PBEsol relaxation of a molecule, in VASP, 2 runs (2 atoms): 6 to 47 s each on 16 vCPUs (AMD EPYC).", "PBEsol single point of a molecule, in VASP (2 atoms): 12 s on 16 vCPUs (AMD EPYC).", "RPBE single point of a film, in VASP (3 atoms): 141 s on 16 vCPUs (Intel Xeon).", "RPBE relaxation of a molecule, in VASP, 2 runs (2 atoms): 8 to 17 s each on 16 vCPUs (AMD EPYC).", "RPBE single point of a molecule, in VASP (2 atoms): 12 s on 16 vCPUs (AMD EPYC)."]}